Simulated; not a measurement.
{"formula": "Y5AgGa4", "space_group": "P4/mmm", "property": "relaxed structure and formation energy", "method": {"name": "r²SCAN", "program": "dft", "known_error": "On alloys and other crystals with few anions or none in our tests, it missed measured formation enthalpies by 0.05 eV per atom and volumes by 1.5% on average. Its competing phases and elements may have used any of our builds. Put on one zero, their energies agreed within 0.13 meV per atom in nine of ten, but about one magnetic run in fifty ended in another state."}, "notes": ["A learned potential took the relaxation's first steps, and DFT finished it. No distortion of lower symmetry was looked for, except any that an order of spins or orbitals brings, so the crystal may be unstable against one.", "The hull is built from a list of measured and predicted phases of these elements, in the same method. Most of those were relaxed by a learned potential and then loosely by DFT, which in a few left the potential's cell as it was.", "In our tests the cohesive energies of 22 transition metals missed by 0.4 eV per atom on average, and a compound carries its elements' errors in proportion.", "The states at the Fermi level are averaged over about 0.1 eV.", "A label such as Y1 counts that element's sites, in the structure's order.", "The formation energy is relative to hcp Y (ferromagnetic in r²SCAN, unlike the real metal; the moments lower that metal by about 40 meV per Y atom), fcc Ag and α-Ga.", "Our list of phases has no other structure of this formula, so none was compared."], "structure": {"cell": {"a": 3.571, "c": 17.981}, "sites": [["Y", "1a", 0, 0, 0], ["Y", "2g", 0, 0, 0.198], ["Y", "2g", 0, 0, 0.3963], ["Ag", "1d", 0.5, 0.5, 0.5], ["Ga", "2h", 0.5, 0.5, 0.0986], ["Ga", "2h", 0.5, 0.5, 0.2986]], "relaxed_in": "r²SCAN", "before_relaxation": {"source": "a calculated one from the Alexandria database", "space_group": "P4/mmm", "cell": {"a": 3.572, "c": 18.2}, "sites": [["Y", "1a", 0, 0, 0], ["Y", "2g", 0, 0, 0.1976], ["Y", "2g", 0, 0, 0.3955], ["Ag", "1d", 0.5, 0.5, 0.5], ["Ga", "2h", 0.5, 0.5, 0.0985], ["Ga", "2h", 0.5, 0.5, 0.2983]]}}, "values": {"formation_energy_eV_per_atom": -0.585, "energy_above_hull_meV_per_atom": 91, "cohesive_energy_eV_per_atom": 4.07, "band_gap_eV": 0.0, "states_at_fermi_level_per_eV_per_atom": 0.52, "unenhanced_sommerfeld_coefficient_mJ_per_K2_per_mol_of_atoms": 1.23, "density_g_per_cm3": 6.02, "volume_Å3_per_atom": 22.93, "magnetic_order": "none", "dimensions_of_bonding": 3, "is_polar": false, "nearest_neighbours_Å": {"Y–Ga": 3.08, "Y–Ag": 3.14}, "neighbours": {"Y1": "8 Ga at 3.09 Å and 6 Y (2 at 3.56 and 4 at 3.57 Å)", "Y2": "8 Ga (4 at 3.09 and 4 at 3.11 Å) and 6 Y (1 at 3.56 and 5 at 3.57 Å)", "Y3": "4 Ga at 3.08 Å, 4 Ag at 3.14 Å and 5 Y at 3.57 Å", "Ag": "8 Y at 3.14 Å and 4 Ag at 3.57 Å", "Ga1": "8 Y at 3.09 Å", "Ga2": "8 Y (4 at 3.08 and 4 at 3.11 Å)"}, "shortest_distances_of_other_pairs_Å": {"Ga–Ga": 3.55, "Ag–Ga": 3.62}, "lowest_mixture_of_other_formulas": [{"formula": "YGa", "space_group": "Cmcm", "share_of_atoms": 0.8, "formation_energy_eV_per_atom": -0.764, "structure_is_from": "the Materials Project"}, {"formula": "YAg", "space_group": "Pm-3m", "share_of_atoms": 0.2, "formation_energy_eV_per_atom": -0.323, "structure_is_from": "the Materials Project"}], "energy_above_that_mixture_meV_per_atom": 91}, "notes_on_the_results": {"notes": ["No lower state came from starting with parallel or opposed spins."]}, "run_times": {"relaxation_and_ground_state": ["The learned potential PET-MAD, first guess at the structure, which DFT may not use (10 atoms): 12 s on 4 vCPUs (AMD EPYC).", "r²SCAN single point, 9 runs (10 atoms): from 6 s (196 k-points, light settings) to 30 s (144 k-points, spin-polarised, light settings) on 4 vCPUs (AMD EPYC), summing to 2.7 min.", "r²SCAN single point, 4 runs (20 atoms, spin-polarised, light settings): from 11 s to 18 s (both of those: 72 k-points) on 16 vCPUs (AMD EPYC), summing to 56 s.", "r²SCAN relaxation (10 atoms, 162 k-points, 5 steps): 28 s on 4 vCPUs (AMD EPYC).", "r²SCAN single point with band energies (10 atoms, 256 k-points, bands at 124 k-points): 10 s on 16 vCPUs (AMD EPYC).", "Together these used 31 vCPU-minutes."]}}